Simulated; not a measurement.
{"formula": "La2GdO3", "space_group": "P-3m1", "property": "magnetic ground state among collinear orders", "method": {"name": "r²SCAN", "program": "dft", "known_error": "On compounds whose moments are Gd's in our tests, it told rightly whether a magnet has a net moment or is an antiferromagnet in 74 of 88, and gave a net moment to 14 of the 68 antiferromagnets. Its competing phases and elements may have used one too. Put on one zero, their energies agreed within 0.13 meV per atom in nine of ten, but about one magnetic run in fifty ended in another state."}, "notes": ["The moments are spins alone, and a site's is that within a sphere whose radius is about 0.4 of its atom's shortest bond.", "Without a U, r²SCAN can turn an insulating oxide or halide with moments into a metal.", "r²SCAN can choose the wrong magnetic order in a metal."], "caution": "Some of these results are doubtful; see the notes after them.", "values": {"magnetic_order": "antiferromagnetic", "kind_of_order_is_decided_in_this_method": true, "net_moment_μB_per_formula_unit": 0.0, "site_moments_μB": {"Gd": [6.89, -6.89]}, "list_of_orders": [{"order": "the ground state's order (spins opposed in 2/3 of the Gd–Gd pairs at 3.55 Å, 2/3 at 6.15 Å and none at 8.91 Å)", "energy_meV_per_magnetic_atom": -3.6}, {"order": "spins opposed in none of the Gd–Gd pairs at 3.55 Å, none at 6.15 Å and all at 8.91 Å", "energy_meV_per_magnetic_atom": -2.7}, {"order": "spins opposed in 2/3 of the Gd–Gd pairs at 3.55 Å, 2/3 at 6.15 Å and all at 8.91 Å", "energy_meV_per_magnetic_atom": -2.6}, {"order": "spins opposed in 2/3 of the Gd–Gd pairs at 3.55 Å, 1/3 at 6.15 Å and all at 8.91 Å", "energy_meV_per_magnetic_atom": -2.4}, {"order": "parallel spins", "energy_meV_per_magnetic_atom": 0}]}, "structure": {"cell": {"a": 3.553, "c": 8.895}, "sites": [["La", "2d", "1/3", "2/3", 0.3307], ["Gd", "1a", 0, 0, 0], ["O", "1b", 0, 0, 0.5], ["O", "2d", "1/3", "2/3", 0.861]], "relaxed_in": "r²SCAN", "starting_structure": "a calculated one from the Open Quantum Materials Database"}, "ground_state": {"method": "r²SCAN", "program": "dft", "energy_above_hull_meV_per_atom": 41}, "notes_on_the_results": {"notes": ["By their coarse meshes of k-points, the list's energies can be several meV off.", "Spins are opposed in 2/3 of the Gd–Gd pairs at 3.55 Å. The spins form alternating (100) layers, 3.1 Å apart.", "This is the lowest state found from 12 collinear starts. The list's distances and energies, per Gd, are from rougher runs with fewer k-points, on the structure relaxed from parallel spins. With the two compared states relaxed and with the full k-points, this state lies 11.7 meV per Gd below parallel spins. The list leaves out further states, from −2.0 up.", "By our own fit to the orders' energies, the couplings compete. So a non-collinear order, which this search leaves out, is likely to be lower."]}}